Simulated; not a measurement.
{"formula": "CsAs2Se3", "space_group": "Pnma", "property": "point defect", "of": {"defect": "Se vacancy", "site": ["Se", "8d", 0.1151, 0.5117, 0.3372]}, "method": {"name": "HSE06 supercell at one k-point, with the atoms held where r²SCAN+rVV10 left them after a search in PBEsol, and corrected for its size", "program": "VASP 6.6.1, with our DFT code for the band gap and the permittivities, and pydefect 0.10.1 for the correction", "known_error": "Seven anion vacancies' levels were 0.5 eV from measured ones on average."}, "notes": ["Charges from +2 to −2 were calculated, in a supercell of 96 atoms whose images lie 14.9 Å apart. There, at one mean-value k-point, away from Γ, VASP relaxed 17 defect structures with PBEsol, and then, with r²SCAN+rVV10, the best at each charge that the defect held. A relaxation stops, often at its first step in the second functional, once it is predicted to gain under 4 meV more in the first or 8 meV in the second, and that gain is counted. One that runs out of steps may have up to 50 meV left. The size correction (after Kumagai and Oba) uses a static permittivity of 10.2 to 16.5 by axis. Of three sites it is on the one that is lowest at a charge of 0, by 0.09 and 0.13 eV in PBEsol. Its other charges were started only there, and on another site its levels may differ. Of the four sites that Se has, only three were calculated.", "Only the nearest neighbours are listed, so longer bonds may be left out.", "The remaining notes are on the crystal's structure and ground state.", "The gap in r²SCAN+rVV10 is typically 20 to 30% too narrow, by our tests."], "structure": {"cell": {"a": 14.734, "b": 7.474, "c": 13.357}, "sites": [["Cs", "4c", 0.0808, 0.25, 0.0964], ["Cs", "4c", 0.4061, 0.25, 0.0886], ["As", "4c", 0.2896, 0.25, 0.434], ["As", "4c", 0.4852, 0.25, 0.7785], ["As", "8d", 0.2439, 0.5812, 0.2275], ["Se", "4c", 0.0945, 0.25, 0.5936], ["Se", "4c", 0.3918, 0.25, 0.57], ["Se", "8d", 0.1151, 0.5117, 0.3372], ["Se", "8d", 0.1396, 0.0085, 0.8545]], "relaxed_in": "r²SCAN+rVV10", "starting_structure": "a calculated one from the Materials Project"}, "values": {"host_band_gap_eV": 2.08, "stable_charges": [2, 1, 0, -2], "further_charges_may_be_stable": true, "transition_levels": [{"charges": "+2/+1", "above_valence_band_eV": 0.68, "below_conduction_band_eV": 1.4}, {"charges": "+1/0", "above_valence_band_eV": 0.92, "below_conduction_band_eV": 1.16}, {"charges": "0/-2", "above_valence_band_eV": 1.77, "below_conduction_band_eV": 0.31}]}, "ground_state": {"method": "r²SCAN+rVV10", "program": "our DFT code", "energy_above_hull_meV_per_atom": 0, "magnetic_order": "none"}, "notes_on_the_results": {"notes": ["VASP then ran HSE06 on five of the defect's structures and on the perfect cell, with the atoms held. Those are the states that were stable in r²SCAN or might become so, and the hybrid hasn't tested any other charge. The valence-band top is the perfect cell's highest level, moved by r²SCAN's step from its k-point to the true top, and the gap of 2.1 eV is HSE06's by our DFT code.", "As the Fermi level rises through the gap, the defect's charge goes from +2 to +1, then 0, then −2. (+2/+1) lies 0.68 eV above the valence-band top and 1.40 eV below the conduction-band bottom. (+1/0) lies 0.92 eV above the valence-band top and 1.16 eV below the conduction-band bottom. (0/−2) lies 1.77 eV above the valence-band top and 0.31 eV below the conduction-band bottom. It takes more than one electron at once, but there the charge −1 lies 0.04 eV higher, so near that a negative U isn't shown.", "Counting from the valence-band top, the study from r²SCAN+rVV10's energies, in the same gap, has (+2/+1) at 0.62 eV; (+1/0) at 0.80 eV; (0/−2) at 1.59 eV.", "At a charge of 0, one Se atom nearby moves 1.2 Å, to lie between two empty sites, and then has 2 As at 2.44 Å, and two As have formed a bond of 2.71 Å. At a charge of +1, with one unpaired electron and 63% of the atoms' spin on one As, its 2 nearest As (at first 2.45 Å away) move by up to 0.6 Å outwards and 0.3 Å inwards. At a charge of −2, one As atom nearby moves 1.1 Å towards the site, and then has 2 Se at 2.41 to 2.69 Å and 1 As at 2.52 Å, and 4 atoms have between them formed 1 As–As bond of 2.52 Å and 1 As–Se bond of 2.84 Å. At a charge of +2, its 2 nearest As (at first 2.45 Å away) move about 0.5 Å outwards, and one As and one Se have formed a bond of 2.68 Å."]}, "run_times": {"this_property": ["Our DFT code, r²SCAN single point, 2 runs (48 atoms): 22 s (12 k-points) and 33 s (45 k-points) on 16 vCPUs (AMD EPYC).", "Our DFT code, r²SCAN single point with band energies, 3 runs (48 atoms): from 36 s (16 k-points, bands at 4 k-points) to 1.9 min (12 k-points, bands at 57 k-points) on 16 vCPUs (AMD EPYC), summing to 4.0 min.", "Our DFT code, HSE06 single point with band energies (48 atoms, 4 k-points, bands at 3 k-points): 1.9 h on 32 vCPUs (AMD EPYC).", "Our DFT code, r²SCAN DFPT Γ-point phonons, permittivity and Born charges with their ground state (48 atoms, 12 k-points, further k-points of its own for the field's response): 8.6 min on 16 vCPUs (AMD EPYC).", "pydefect, finite-size charge corrections, 20 runs: 2 s each on 4 vCPUs (Intel Xeon), summing to 40 s.", "Its runs, timed or not, include those on the perfect crystal, and the semilocal search for the defect's structures."]}}